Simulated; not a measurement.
{"formula": "MgVZn6", "space_group": "P4/mmm", "property": "magnetic ground state among collinear orders", "method": {"name": "r²SCAN", "program": "dft", "known_error": "On metals of V to Ni other than oxides and halides in our tests, it told rightly whether a magnet has a net moment or is an antiferromagnet in 82 of 96, made strong magnets' net moments 14% too large on average, and gave moments to 13 of 22 that have no magnetic order. Its competing phases and elements may have used any of our builds. Put on one zero, their energies agreed within 0.13 meV per atom in nine of ten, but about one magnetic run in fifty ended in another state."}, "notes": ["The moments are spins alone, and a site's is that within a sphere whose radius is about 0.4 of its atom's shortest bond.", "Plain r²SCAN's moments in the antiferromagnetic metals that we tested were about right where the measured ones are large, but 1 to 2 μB too high where those are about 2 μB or less. Plain r²SCAN also gives moments, small or large, to many metals that have no magnetic order."], "caution": "Some of these results are doubtful; see the notes after them.", "structure": {"cell": {"a": 3.835, "c": 8.071}, "sites": [["Mg", "1a", 0, 0, 0], ["V", "1b", 0, 0, 0.5], ["Zn", "1c", 0.5, 0.5, 0], ["Zn", "1d", 0.5, 0.5, 0.5], ["Zn", "4i", 0, 0.5, 0.2574]], "relaxed_in": "r²SCAN", "starting_structure": "a calculated one from the Alexandria database"}, "values": {"magnetic_order": "antiferromagnetic", "kind_of_order_is_decided_in_this_method": true, "net_moment_μB_per_formula_unit": 0.0, "site_moments_μB": {"V": [2.08, -2.08]}, "list_of_orders": [{"order": "the ground state's order (spins opposed in half of the V–V pairs at 3.84 Å and none at 7.98 Å)", "energy_meV_per_magnetic_atom": -46}, {"order": "spins opposed in half of the V–V pairs at 3.84 Å and all at 7.98 Å", "energy_meV_per_magnetic_atom": -7.5}, {"order": "parallel spins (1.6 μB on V)", "energy_meV_per_magnetic_atom": 0}, {"order": "spins opposed in all of the V–V pairs at 3.84 Å and none at 7.98 Å", "energy_meV_per_magnetic_atom": 33}]}, "ground_state": {"method": "r²SCAN", "program": "dft", "energy_above_hull_meV_per_atom": 68}, "notes_on_the_results": {"notes": ["By their coarse meshes of k-points, the list's energies can be several meV off.", "Spins are opposed in half of the V–V pairs at 3.84 Å and in all at 5.42 Å. The spins form alternating (100) layers, 3.8 Å apart.", "This is the lowest state found from seven collinear starts. The list's distances and energies, per V, are from rougher runs with fewer k-points, on the structure relaxed from parallel spins. With the two compared states relaxed and with the full k-points, this state lies 65 meV per V below parallel spins. The list leaves out further states, from +57 up.", "In its magnetic order, a distortion strains the crystal by up to 2.6% and shifts atoms by up to 0.01 Å, which is averaged out in the structure that is given."]}}